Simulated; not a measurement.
{"formula": "C12H14Cu3N16O6", "space_group": "P-1", "property": "Bader charges", "method": {"name": "r²SCAN+rVV10, with Bader's analysis of the density", "program": "our DFT code", "known_error": "In our tests on over 100 crystals, our DFT code's and VASP's mean charges of an element differed by 0.01 e in the median, and by about 0.3 e at most, in perchlorates, where our DFT code's match a calculation with all the electrons."}, "notes": ["Sites are numbered by element in the order of the structure's list, and are given only where an element's atoms differ by 0.05 e or more.", "A Bader charge is not an oxidation state: in a salt it's usually smaller, and in an alloy it also counts how the atoms share the space.", "Our own script averages the atoms' charges, and gives any maximum of the density on a bond between two like atoms of a non-metal or metalloid to those atoms.", "The remaining notes are on the crystal's structure and ground state.", "r²SCAN makes azides too stable beside N₂. So an azide can seem stable though the real one would release energy by giving off N₂.", "Without a U, the gap in r²SCAN+rVV10 of a compound with moments on an open d shell can be several times too narrow.", "r²SCAN+rVV10 can choose the wrong magnetic order, or give one to a crystal that really has none."], "caution": "The crystal's structure or ground state is in some doubt; see the notes after the results.", "values": {"mean_charges_e": {"Cu": 1.16, "C": 0.67, "O": -1.24, "N": -0.48, "H": 0.25}, "charges_of_unlike_sites_e": {"Cu1": 1.2, "Cu2": 1.14, "C1": 1.76, "C2": 0.54, "C3": 0.59, "C4": 0.57, "C5": 0.6, "C6": -0.02, "O1": -1.25, "O2": -1.2, "O3": -1.25, "N1": -0.4, "N2": -0.2, "N3": 0.02, "N4": -1.32, "N5": -0.05, "N6": -1.29, "N7": -0.19, "N8": -0.38, "H1": 0.15, "H2": 0.64, "H3": 0.05, "H4": 0.14, "H5": 0.06, "H6": 0.61, "H7": 0.07}, "mean_basin_volumes_Å3": {"Cu": 10.8, "C": 8.1, "O": 17.2, "N": 13.9, "H": 5.0}}, "structure": {"cell": {"a": 6.019, "b": 9.896, "c": 10.585, "alpha": 111.99, "beta": 101.89, "gamma": 105.39}, "sites": [["Cu", "1a", 0, 0, 0], ["Cu", "2i", 0.2574, 0.5146, 0.502], ["C", "2i", 0.0459, 0.9436, 0.736], ["C", "2i", 0.1171, 0.9652, 0.2473], ["C", "2i", 0.2051, 0.9162, 0.3467], ["C", "2i", 0.3193, 0.8499, 0.1042], ["C", "2i", 0.4027, 0.7968, 0.2033], ["C", "2i", 0.4516, 0.3042, 0.8241], ["O", "2i", 0.0906, 0.8968, 0.6217], ["O", "2i", 0.1307, 0.9226, 0.8454], ["O", "2i", 0.4104, 0.7627, 0.5616], ["N", "2i", 0.0654, 0.5442, 0.6385], ["N", "2i", 0.0846, 0.521, 0.7438], ["N", "2i", 0.103, 0.5035, 0.846], ["N", "2i", 0.1751, 0.9309, 0.1268], ["N", "2i", 0.3155, 0.2726, 0.1218], ["N", "2i", 0.345, 0.8317, 0.324], ["N", "2i", 0.3725, 0.3661, 0.2396], ["N", "2i", 0.4419, 0.4693, 0.3616], ["H", "2i", 0.1599, 0.9446, 0.4451], ["H", "2i", 0.2974, 0.811, 0.597], ["H", "2i", 0.3233, 0.2807, 0.7221], ["H", "2i", 0.367, 0.8265, 0.007], ["H", "2i", 0.3549, 0.2891, 0.8972], ["H", "2i", 0.4113, 0.7782, 0.4751], ["H", "2i", 0.4236, 0.5723, 0.1231]], "relaxed_in": "r²SCAN+rVV10", "starting_structure": "a measured one from the Crystallography Open Database"}, "ground_state": {"method": "r²SCAN+rVV10", "program": "our DFT code", "energy_above_hull_meV_per_atom": 316, "magnetic_order": "ferromagnetic", "kind_of_order_is_decided_in_this_method": false}, "notes_on_the_results": {"notes": ["The remaining notes are on the crystal's structure and ground state.", "Its volume ends 6% smaller than in the measured structure from which it began. The calculation leaves out thermal and zero-point expansion.", "The magnetic order is undecided, since the lowest states are too close to rank with confidence."]}, "run_times": {"this_property": ["Our DFT code, r²SCAN+rVV10 single point with Bader charges (51 atoms, 96 k-points, spin-polarised): 2.5 min on 16 vCPUs (AMD EPYC)."]}}